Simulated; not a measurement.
{"formula": "SrLaPdAg", "space_group": "Amm2", "property": "Bader charges", "method": {"name": "r²SCAN, with Bader's analysis of the density", "program": "our DFT code", "known_error": "In our tests on over 100 crystals, our DFT code's and VASP's mean charges of an element differed by 0.01 e in the median, and by about 0.3 e at most, in perchlorates, where our DFT code's match a calculation with all the electrons."}, "notes": ["A Bader charge is not an oxidation state: in a salt it's usually smaller, and in an alloy it also counts how the atoms share the space.", "Our own script averages the atoms' charges, and gives any maximum of the density on a bond between two like atoms of a non-metal or metalloid to those atoms.", "Electrons between the atoms, as in an electride, count as an atom's unless the density has a maximum there."], "structure": {"cell": {"a": 4.522, "b": 4.16, "c": 11.955}, "sites": [["Sr", "2a", 0, 0, 0], ["La", "2b", 0.5, 0, 0.2754], ["Pd", "2a", 0, 0, 0.7283], ["Ag", "2b", 0.5, 0, 0.5712]], "relaxed_in": "r²SCAN", "starting_structure": "a calculated one from the Alexandria database"}, "values": {"mean_charges_e": {"Sr": 1.29, "La": 1.35, "Pd": -1.46, "Ag": -1.18}, "mean_basin_volumes_Å3": {"Sr": 20.8, "La": 26.4, "Pd": 32.5, "Ag": 32.7}}, "ground_state": {"method": "r²SCAN", "program": "our DFT code", "energy_above_hull_meV_per_atom": 75, "magnetic_order": "none"}, "run_times": {"this_property": ["Our DFT code, r²SCAN single point with Bader charges (4 atoms, 1,920 k-points): 54 s on 4 vCPUs (AMD EPYC)."]}}